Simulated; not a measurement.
{"formula": "CsClF2", "space_group": "Pnnm", "property": "band gap", "method": {"name": "HSE06, without phonons or spin–orbit coupling, but for the values that name the coupling", "program": "dft"}, "notes": ["HSE06's band edges were sought on its k-mesh, at points where the ground state's bands lie at or near their edges, and where its own levels pointed to a narrower gap. So a place that symmetry doesn't fix is usually taken from those bands, and is only rough.", "Coordinates of k are in the reciprocal axes of the conventional cell."], "values": {"band_gap_eV": 5.74, "gap_type": "indirect", "valence_top_at": "Γ", "conduction_bottom_at": "near k = (0.35, 0, 0)", "least_direct_gap_eV": 5.81, "least_direct_gap_at": "near k = (0.28, 0, 0)", "band_gap_with_spin_orbit_eV": 5.73}, "structure": {"cell": {"a": 5.541, "b": 7.644, "c": 4.983}, "sites": [["Cs", "2a", 0, 0, 0], ["Cl", "2c", 0, 0.5, 0], ["F", "4g", 0.2635, 0.3472, 0]], "relaxed_in": "r²SCAN", "starting_structure": "a calculated one from the Alexandria database"}, "ground_state": {"method": "r²SCAN", "program": "dft", "energy_above_hull_meV_per_atom": 17, "band_gap_eV": 4.29, "magnetic_order": "none"}, "notes_on_the_results": {"notes": ["The gap with spin–orbit coupling is HSE06's, less the 0.01 eV that the coupling takes from the gap in r²SCAN on this structure.", "The remaining notes are on the crystal's structure and ground state.", "The crystal's relaxation began in space group P2_1/c with 8 atoms in the primitive cell, and ended within 0.03 Å of the higher symmetry of space group Pnnm.", "The crystal lies 17 meV per atom above another structure of this formula, one from Alexandria in space group R-3m."], "on_the_method": {"known_error": "In our tests on ten ionic halides to which it gave 4 to 6 eV, HSE06 was 1.1 to 2.6 eV narrower than the measured band gap."}}, "run_times": {"this_property": ["HSE06 single point with band energies (8 atoms, 24 k-points, bands at 6 k-points): 10 s on 16 vCPUs (Intel Xeon).", "r²SCAN+SOC single point with band energies (8 atoms, 54 k-points, with a search for the band edges over many further k-points): 12 s on 16 vCPUs (Intel Xeon).", "Together these used 5.9 vCPU-minutes.", "Of these, the runs added for a study of the band edges with spin–orbit coupling (methods run: r²SCAN+SOC) used 3.2 vCPU-minutes.", "A calculation may also rest on runs that weren't added for it."]}}